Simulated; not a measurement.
{"formula": "AuPuF6", "space_group": "P-1", "property": "magnetic ground state among collinear orders", "method": {"name": "r²SCAN", "program": "dft", "known_error": "On compounds of Ce, Yb and the actinides in our tests, it told rightly whether a magnet has a net moment or is an antiferromagnet in 29 of 41, and gave moments to 30 of 43 that have no magnetic order."}, "notes": ["The moments are spins alone, and a site's is that within a sphere whose radius is about 0.4 of its atom's shortest bond.", "A label such as F2 counts that element's sites, in the structure's order.", "The values with spin–orbit coupling rest on a further run, with no atom moved and the spins started along c. All the others leave it out. A small change in an actinide's spin doesn't show that the coupling matters little.", "A partly filled 5f shell has several states in r²SCAN, and a calculation can end in one that is up to 0.1 eV per atom above the lowest, with another gap and another ranking of the magnetic orders. An order of the 5f electrons can distort a crystal far more here than it really does: in our tests it strained a cubic one by 3.5%.", "The moments on plutonium are the spins alone, without the orbital moment, which opposes the spin and is usually as large or larger. The real moments on plutonium, and their order, may be quite different, or they may vanish.", "r²SCAN puts the filled 5f levels of plutonium too high and the empty ones too low, so the real gap may be much wider than r²SCAN's, as it was by 1.5 to 2 eV in our tests of three dioxides."], "caution": "Some of these results are doubtful; see the notes after them.", "structure": {"cell": {"a": 3.948, "b": 4.934, "c": 6.037, "alpha": 83.01, "beta": 80.84, "gamma": 67.18}, "sites": [["Au", "1a", 0, 0, 0], ["Pu", "1h", 0.5, 0.5, 0.5], ["F", "2i", 0.0755, 0.4348, 0.3104], ["F", "2i", 0.2463, 0.9359, 0.658], ["F", "2i", 0.4662, 0.7406, 0.1551]], "relaxed_in": "r²SCAN", "starting_structure": "a calculated one from the Open Quantum Materials Database"}, "values": {"magnetic_order": "antiferromagnetic", "kind_of_order_is_decided_in_this_method": false, "net_moment_μB_per_formula_unit": 0.0, "site_moments_μB": {"Au": [0.57, -0.57], "Pu": [3.61, -3.61], "F2": [0.08, -0.08], "F3": [0.07, -0.07]}, "with_spin_orbit": {"sizes_of_spin_moments_μB": {"Au": 0.54, "Pu": 3.46}}, "without_it_on_the_same_k_points": {"sizes_of_spin_moments_μB": {"Au": 0.57, "Pu": 3.61}}, "list_of_orders": [{"order": "the ground state's order (spins opposed in all of the Au–Pu pairs at 3.90 Å, none at 3.92 Å and none of the Au–Au pairs at 3.95 Å)", "energy_meV_per_magnetic_atom": -15.4}, {"order": "spins opposed in all of the Au–Pu pairs at 3.90 Å, none at 3.92 Å and all of the Au–Au pairs at 3.95 Å", "energy_meV_per_magnetic_atom": -14.3}, {"order": "spins opposed in half of the Au–Pu pairs at 3.90 Å, half at 3.92 Å and none of the Au–Au pairs at 3.95 Å", "energy_meV_per_magnetic_atom": -6.5}, {"order": "parallel spins", "energy_meV_per_magnetic_atom": 0}]}, "ground_state": {"method": "r²SCAN", "program": "dft", "energy_above_hull_meV_per_atom": 56}, "notes_on_the_results": {"notes": ["By their coarse meshes of k-points, the list's energies can be several meV off.", "The crystal's relaxation began in space group R-3 with 8 atoms in the primitive cell, and didn't keep that symmetry.", "The magnetic order is undecided, since the orders that were compared may have ended in different structures or states. The values are for the one that ends lowest. Spins are opposed in all of the Au–Pu pairs at 3.90 Å and in none at 3.92 Å. The spins form alternating (011) layers, 3.7 Å apart.", "This is the lowest state found from 26 collinear starts. The list's distances and energies, per Au or Pu atom, are from rougher runs with fewer k-points, on one structure close to the final one. With the two compared states relaxed and with the full k-points, this state lies 14.4 meV per Au or Pu atom below parallel spins. The list leaves out further states."]}}